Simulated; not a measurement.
{"formula": "Sc2ZrAl3", "space_group": "Imma", "property": "magnetic ground state among collinear orders", "method": {"name": "r²SCAN", "program": "dft", "known_error": "On metals with no moment on V to Ni or in an f shell in our tests, it told rightly whether a magnet has a net moment or is an antiferromagnet in 4 of 7, gave moments to 7 of 18 that have no magnetic order, and made weak magnets' moments several times too large. Its competing phases and elements may have used any of our builds. Put on one zero, their energies agreed within 0.13 meV per atom in nine of ten, but about one magnetic run in fifty ended in another state."}, "notes": ["The moments are spins alone, and a site's is that within a sphere whose radius is about 0.4 of its atom's shortest bond.", "A label such as Sc1 counts that element's sites, in the structure's order.", "The polarisation is averaged over about 0.1 eV."], "caution": "Some of these results are doubtful; see the notes after them.", "structure": {"cell": {"a": 4.289, "b": 8.373, "c": 12.882}, "sites": [["Sc", "4e", 0, 0.25, 0.1662], ["Sc", "4e", 0, 0.25, 0.4991], ["Zr", "4e", 0, 0.25, 0.8348], ["Al", "4a", 0, 0, 0], ["Al", "8h", 0, 0.0023, 0.6676]], "relaxed_in": "r²SCAN", "starting_structure": "a calculated one from the Alexandria database"}, "values": {"magnetic_order": "ferromagnetic", "kind_of_order_is_decided_in_this_method": false, "net_moment_μB_per_formula_unit": 0.83, "magnetisation_T": 0.083, "site_moments_μB": {"Sc1": 0.27, "Sc2": 0.2, "Zr": 0.09}, "spin_polarisation_at_fermi_level_percent": 28, "list_of_orders": [{"order": "parallel spins", "energy_meV_per_magnetic_atom": 0}, {"order": "spins opposed in none of the Sc1–Sc2 pairs at 3.02 Å, none of the Sc1–Sc1 pairs at 3.04 Å and all of the Sc2–Sc2 pairs at 4.19 Å", "energy_meV_per_magnetic_atom": 2.4}, {"order": "spins opposed in none of the Sc1–Sc2 pairs at 3.02 Å, none of the Sc1–Sc1 pairs at 3.04 Å and half of the Sc2–Sc2 pairs at 4.19 Å", "energy_meV_per_magnetic_atom": 4.1}]}, "ground_state": {"method": "r²SCAN", "program": "dft", "energy_above_hull_meV_per_atom": 32}, "notes_on_the_results": {"notes": ["By their coarse meshes of k-points, the list's energies can be several meV off.", "The magnetic order is undecided, since the lowest states are too close to rank with confidence. One of them has opposed spins and no net moment, and the values are for another. DFT often gives a metal weak moments that the real one lacks, so this one's may not be real.", "This is the lowest state found from 21 collinear starts. The list's distances and energies, per Sc, are from rougher runs with fewer k-points, on the structure relaxed from parallel spins. With the two compared states relaxed and with the full k-points, the best other state lies 1.9 meV per Sc higher. The list leaves out further states, from +11.4 up."]}}